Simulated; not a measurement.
{"formula": "SiO2", "space_group": "C2/c", "property": "Bader charges", "method": {"name": "r²SCAN, with Bader's analysis of the density", "program": "our DFT code", "known_error": "In our tests on over 100 crystals, our DFT code's and VASP's mean charges of an element differed by 0.01 e in the median, and by about 0.3 e at most, in perchlorates, where our DFT code's match a calculation with all the electrons."}, "notes": ["A Bader charge is not an oxidation state: in a salt it's usually smaller, and in an alloy it also counts how the atoms share the space.", "Our own script averages the atoms' charges, and gives any maximum of the density on a bond between two like atoms of a non-metal or metalloid to those atoms.", "The remaining notes are on the crystal's structure and ground state.", "A crystal with this formula and space group has been made, but this one began from another, predicted structure, and needn't have the same arrangement of atoms.", "The gap in r²SCAN is typically 20 to 30% too narrow, by our tests."], "caution": "The crystal's structure or ground state is in some doubt; see the notes after the results.", "values": {"mean_charges_e": {"Si": 3.37, "O": -1.69}, "mean_basin_volumes_Å3": {"Si": 2.7, "O": 18.5}}, "structure": {"cell": {"a": 10.801, "b": 8.565, "c": 5.103, "beta": 114.14}, "sites": [["Si", "8f", 0.1574, 0.1004, 0.866], ["O", "4c", 0.25, 0.25, 0], ["O", "4e", 0, 0.8485, 0.25], ["O", "8f", 0.19, 0.0354, 0.6045]], "relaxed_in": "r²SCAN", "starting_structure": "a calculated one from the Open Quantum Materials Database"}, "ground_state": {"method": "r²SCAN", "program": "our DFT code", "energy_above_hull_meV_per_atom": 19, "magnetic_order": "none"}, "notes_on_the_results": {"notes": ["The basins leave out 26% of the cell, where the density is under 0.001 electrons per bohr³.", "The remaining notes are on the crystal's structure and ground state.", "The crystal's relaxation moved far from the starting structure.", "The crystal lies 19 meV per atom above another structure of this formula, a measured one (COD 9005017) in space group P3_221."]}, "run_times": {"this_property": ["Our DFT code, r²SCAN single point with Bader charges (12 atoms, 180 k-points): 32 s on 4 vCPUs (Intel Xeon)."]}}